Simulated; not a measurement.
{"formula": "Cs3Ag2YF9", "space_group": "P-3m1", "property": "relaxed structure and formation energy", "method": {"name": "r²SCAN", "program": "dft", "known_error": "On oxides and halides in our tests, it missed measured formation enthalpies by 0.07 eV per atom and volumes by 1% on average. Its competing phases and elements may have used any of our builds. Put on one zero, their energies agreed within 0.13 meV per atom in nine of ten, but about one magnetic run in fifty ended in another state."}, "notes": ["A learned potential took the relaxation's first steps, and DFT finished it. No distortion of lower symmetry was looked for, except any that an order of spins or orbitals brings, so the crystal may be unstable against one.", "The hull is built from a list of measured and predicted phases of these elements, in the same method. Most of those were relaxed by a learned potential and then loosely by DFT, which in a few left the potential's cell as it was.", "In our tests the cohesive energies of 22 transition metals missed by 0.4 eV per atom on average, and a compound carries its elements' errors in proportion.", "The states at the Fermi level are averaged over about 0.1 eV.", "A label such as Cs1 counts that element's sites, in the structure's order.", "The formation energy is relative to bcc Cs, fcc Ag, hcp Y (ferromagnetic in r²SCAN, unlike the real metal; the moments lower that metal by about 40 meV per Y atom) and F₂ molecules.", "Our list of phases has no other structure of this formula, so none was compared.", "Without a U, r²SCAN can turn an insulating oxide or halide with moments into a metal.", "r²SCAN can give a metal moments that are too large, or that the real one lacks, and can choose the wrong order."], "caution": "Some of these results are doubtful; see the notes after them.", "values": {"formation_energy_eV_per_atom": -2.832, "energy_above_hull_meV_per_atom": 11, "cohesive_energy_eV_per_atom": 4.15, "band_gap_eV": 0.0, "states_at_fermi_level_per_eV_per_atom": 0.21, "unenhanced_sommerfeld_coefficient_mJ_per_K2_per_mol_of_atoms": 0.5, "density_g_per_cm3": 5.17, "volume_Å3_per_atom": 18.72, "magnetic_order": "ferromagnetic", "kind_of_order_is_decided_in_this_method": false, "net_moment_μB_per_formula_unit": 1.0, "dimensions_of_bonding": 3, "is_polar": false, "nearest_neighbours_Å": {"Y–F": 2.17, "Ag–F": 2.26, "Cs–F": 3.07}, "neighbours": {"Cs1": "12 F (6 at 3.20 and 6 at 3.24 Å) [CsF₁₂ cuboctahedron]", "Cs2": "12 F (3 at 3.07, 6 at 3.21 and 3 at 3.36 Å) [CsF₁₂ cuboctahedron]", "Ag": "6 F (3 at 2.26 and 3 at 2.39 Å) [AgF₆ octahedron]", "Y": "6 F at 2.17 Å [YF₆ octahedron]", "F1": "2 Ag at 2.26 Å (180° apart) and 4 Cs (2 at 3.07 and 2 at 3.20 Å)", "F2": "1 Y at 2.17 Å, 1 Ag at 2.39 Å and 4 Cs (2 at 3.21, 1 at 3.24 and 1 at 3.36 Å)"}, "shortest_distances_of_other_pairs_Å": {"Cs–Ag": 3.75, "Cs–Y": 3.96}, "lowest_mixture_of_other_formulas": [{"formula": "CsAgF3", "space_group": "I4/mcm", "share_of_atoms": 0.444, "formation_energy_eV_per_atom": -2.085, "structure_is_from": "the Materials Project"}, {"formula": "Cs3YF6", "space_group": "C2/c", "share_of_atoms": 0.333, "formation_energy_eV_per_atom": -3.573, "structure_is_by_analogy": true}, {"formula": "CsY3F10", "space_group": "P6_3mc", "share_of_atoms": 0.156, "formation_energy_eV_per_atom": -4.297, "structure_is_by_analogy": true}, {"formula": "Ag2F", "space_group": "P-3m1", "share_of_atoms": 0.067, "formation_energy_eV_per_atom": -0.847, "structure_is_from": "the Materials Project"}], "energy_above_that_mixture_meV_per_atom": 11}, "structure": {"cell": {"a": 6.396, "c": 7.928}, "sites": [["Cs", "1a", 0, 0, 0], ["Cs", "2d", "1/3", "2/3", 0.31], ["Ag", "2d", "1/3", "2/3", 0.8365], ["Y", "1b", 0, 0, 0.5], ["F", "3e", 0.5, 0, 0], ["F", "6i", 0.1599, 0.8401, 0.658]], "relaxed_in": "r²SCAN", "before_relaxation": {"source": "a calculated one from the Alexandria database", "space_group": "P-3m1", "cell": {"a": 6.511, "c": 8.065}, "sites": [["Cs", "1a", 0, 0, 0], ["Cs", "2d", "1/3", "2/3", 0.3097], ["Ag", "2d", "1/3", "2/3", 0.8365], ["Y", "1b", 0, 0, 0.5], ["F", "3e", 0.5, 0, 0], ["F", "6i", 0.1589, 0.8411, 0.6573]]}}, "notes_on_the_results": {"notes": ["Through its 6 F, Ag shares corners with 3 Ag (Ag–F–Ag 180°) and 3 Y. Through its 6 F, Y shares corners with 6 Ag. That count leaves out Cs.", "The magnetic order is undecided, since the lowest states are too close to rank with confidence.", "The Ag ions lie on a symmetry axis and, by a rough count from the net moment, may have their d level partly filled. Uniform strains that split it led to no clearly lower state, but no run started from a Jahn–Teller distortion that alternates from ion to ion. So r²SCAN could have missed a gap that needs such a distortion, or an order of the orbitals or charges.", "Its Fermi level lies about 0.2 eV below a gap of about 3.5 eV, with 1 hole between them for every 15 atoms."]}, "run_times": {"relaxation_and_ground_state": ["The learned potential PET-MAD, first guess at the structure, which DFT may not use (15 atoms): 11 s on 4 vCPUs (AMD EPYC).", "r²SCAN single point, 7 runs (15 atoms): from 5 s (100 k-points, light settings) to 18 s (4×4×4 k-mesh, spin-polarised, light settings) on 4 vCPUs (AMD EPYC), summing to 71 s.", "r²SCAN single point, 10 runs (spin-polarised): from 10 s (30 atoms, 50 k-points, light settings) to 89 s (30 atoms, 72 k-points, light settings) on 16 vCPUs, summing to 6.0 min.", "r²SCAN relaxation (15 atoms, 144 k-points, spin-polarised, 4 steps): 14 s on 16 vCPUs (Intel Xeon).", "r²SCAN single point, 3 runs (15 atoms, spin-polarised, light settings): from 49 s (100 k-points) to 1.8 min (4×4×4 k-mesh) on 4 vCPUs (AMD EPYC), summing to 3.8 min.", "r²SCAN single point (30 atoms, 50 k-points, spin-polarised, light settings): 37 s on 16 vCPUs (Intel Xeon).", "r²SCAN single point with band energies, 2 runs (15 atoms, 486 k-points, spin-polarised): 22 s (bands at 25 k-points) and 48 s (bands at 117 k-points) on 16 vCPUs (Intel Xeon).", "Together these used 2.5 vCPU-hours."]}}